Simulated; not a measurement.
{"formula": "Ca2B2O5", "space_group": "P2_1/c", "property": "elastic stiffness", "method": {"name": "r²SCAN, from the stresses under strains of about 1% with the atoms relaxed, at 0 K", "program": "dft", "known_error": "In our tests of r²SCAN on semiconductors and insulators without moments, the bulk modulus was typically 6% from the measured one (167 crystals), and the shear modulus 4%, mostly too high (57)."}, "notes": ["The constants are the independent ones, in Voigt's notation, with x along a and y in the plane of a and b.", "The first three moduli are a polycrystal's, as Hill's means of Reuss's and Voigt's bounds, and they give the sound speeds and the Debye temperature. The hydrostatic bulk modulus is a single crystal's, in the limit of zero pressure. The minimum conductivity is Cahill's estimate of what vibrations alone would carry in the same solid fully disordered, at high temperature, and isn't the crystal's.", "An elastically stable crystal can still have unstable vibrations.", "The remaining notes are on the crystal's structure and ground state.", "The gap in r²SCAN is typically 20 to 30% too narrow, by our tests."], "caution": "The crystal's structure or ground state is in some doubt; see the notes after the results.", "structure": {"cell": {"a": 7.188, "b": 5.171, "c": 11.499, "beta": 93.23}, "sites": [["Ca", "4e", 0.119, 0.0621, 0.3673], ["Ca", "4e", 0.3756, 0.6, 0.1656], ["B", "4e", 0.1626, 0.0608, 0.0886], ["B", "4e", 0.3449, 0.5762, 0.4042], ["O", "4e", 0.0914, 0.5824, 0.6747], ["O", "4e", 0.1439, 0.1805, 0.5712], ["O", "4e", 0.2702, 0.5954, 0.5147], ["O", "4e", 0.3546, 0.1473, 0.8441], ["O", "4e", 0.3932, 0.695, 0.857]], "relaxed_in": "r²SCAN", "starting_structure": "a measured one from the Crystallography Open Database"}, "values": {"bulk_modulus_GPa": 92.2, "shear_modulus_GPa": 40.8, "young_modulus_GPa": 107, "poisson_ratio": 0.31, "elastically_stable": true, "elastic_constants_GPa": {"C11": 124, "C12": 67.0, "C13": 73.3, "C22": 209, "C23": 53.7, "C33": 167, "C44": 38.8, "C55": 40.2, "C66": 41.9, "C15": -8.6, "C25": -16.5, "C35": -38.0, "C46": -9.2}, "density_g_per_cm3": 2.83, "hydrostatic_bulk_modulus_GPa": 85.6, "bulk_modulus_bounds_GPa": [85.6, 98.8], "shear_modulus_bounds_GPa": [37.0, 44.6], "universal_anisotropy_index": 1.2, "bulk_over_shear_modulus": 2.26, "young_moduli_along_x_y_z_GPa": [79.6, 169, 96.7], "linear_compressibilities_along_x_y_z_per_TPa": [4.26, 2.72, 4.7], "longitudinal_sound_speed_km_per_s": 7.2, "transverse_sound_speed_km_per_s": 3.8, "mean_sound_speed_km_per_s": 4.25, "debye_temperature_K": 555, "minimum_lattice_thermal_conductivity_W_per_m_K": 1.6}, "measured": ["Measured: density 2.85 g/cm³."], "ground_state": {"method": "r²SCAN", "program": "dft", "energy_above_hull_meV_per_atom": 5, "magnetic_order": "none"}, "notes_on_the_results": {"notes": ["The remaining notes are on the crystal's structure and ground state.", "The crystal lies 5 meV per atom above another structure of this formula, a measured one (COD 9017592) in space group P2_1/c too but with its atoms arranged differently."]}, "run_times": {"this_property": ["r²SCAN relaxation in a fixed cell for the elastic constants, 9 runs (36 atoms, 48 k-points): from 12 s (3 steps) to 36 s (6 steps) on 16 vCPUs (AMD EPYC), summing to 4.0 min."]}}